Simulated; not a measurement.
{"formula": "Zr4BN", "space_group": "Imma", "property": "electric field gradients and quadrupole couplings", "method": {"name": "r²SCAN", "program": "dft", "known_error": "In our tests on 74 crystals, 83 quadrupole couplings of various elements lay typically 10% from the measured ones, and within 25% four times in five, though small ones can be far off."}, "notes": ["The gradients are for atoms at rest. Vzz is the tensor's principal value of largest size. A coupling is the size of eQVzz/h, for the isotope's tabulated quadrupole moment Q (Stone, IAEA, INDC(NDS)-0833, 2021). A site's number counts its element's sites in the structure's order."], "caution": "Some of these results are doubtful; see the notes after them.", "values": {"sites": {"Zr1": {"Vzz_1e21_V_per_m2": -3.65, "asymmetry": 0.22, "isotope": "91Zr", "quadrupole_coupling_size_MHz": 15.5, "highest_NQR_line_MHz": 4.61}, "Zr2": {"Vzz_1e21_V_per_m2": 3.34, "asymmetry": 0.06, "isotope": "91Zr", "quadrupole_coupling_size_MHz": 14.2, "highest_NQR_line_MHz": 4.26}, "B": {"Vzz_1e21_V_per_m2": -0.33, "asymmetry": 0.35, "Vzz_axis": "at 57° to its shortest bond (to Zr)", "isotope": "11B", "quadrupole_coupling_size_MHz": 0.32, "highest_NQR_line_MHz": 0.163}, "N": {"Vzz_1e21_V_per_m2": -0.7, "asymmetry": 0.04, "isotope": "14N", "quadrupole_coupling_size_MHz": 0.345, "highest_NQR_line_MHz": 0.263}}}, "structure": {"cell": {"a": 6.631, "b": 6.743, "c": 9.462}, "sites": [["Zr", "8h", 0, 0.0185, 0.2461], ["Zr", "8i", 0.2456, 0.25, 0.0088], ["B", "4a", 0, 0, 0], ["N", "4c", 0.25, 0.25, 0.25]], "relaxed_in": "r²SCAN", "starting_structure": "a calculated one from the Alexandria database"}, "ground_state": {"method": "r²SCAN", "program": "dft", "energy_above_hull_meV_per_atom": 51, "magnetic_order": "none"}, "notes_on_the_results": {"notes": ["By Löwdin's projections, B's p orbital along the axis of Vzz holds 0.93 electrons, and the two across it 0.93 each on average. These counts move charge from anions to cations, so they compare only between sites with like neighbours, and to about 0.03 electron. In our tests an imbalance of under 0.2 electron followed the gradient poorly.", "At Zr1, Zr2 and N, a coarser mesh of k-points may change the gradient by up to a quarter, or by 0.04 × 10²¹ V/m² where it is small."]}, "run_times": {"this_property": ["r²SCAN single point with electric field gradients, 2 runs (12 atoms): 7 s (432 k-points) and 11 s (10×10×10 k-mesh) on 16 vCPUs (AMD EPYC).", "r²SCAN single point (12 atoms, 432 k-points): 9 s on 16 vCPUs (AMD EPYC).", "Together these used 7.2 vCPU-minutes."]}}